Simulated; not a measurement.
{"formula": "Rh5Ga2Ge", "space_group": "Pbam", "property": "Bader charges", "method": {"name": "r²SCAN, with Bader's analysis of the density", "program": "our DFT code", "known_error": "In our tests on over 100 crystals, our DFT code's and VASP's mean charges of an element differed by 0.01 e in the median, and by about 0.3 e at most, in perchlorates, where our DFT code's match a calculation with all the electrons."}, "notes": ["Sites are numbered by element in the order of the structure's list, and are given only where an element's atoms differ by 0.05 e or more.", "A Bader charge is not an oxidation state: in a salt it's usually smaller, and in an alloy it also counts how the atoms share the space.", "Our own script averages the atoms' charges, and gives any maximum of the density on a bond between two like atoms of a non-metal or metalloid to those atoms.", "Electrons between the atoms, as in an electride, count as an atom's unless the density has a maximum there."], "values": {"mean_charges_e": {"Rh": -0.39, "Ga": 0.7, "Ge": 0.53}, "charges_of_unlike_sites_e": {"Rh1": -0.4, "Rh2": -0.33, "Rh3": -0.44}, "mean_basin_volumes_Å3": {"Rh": 15.5, "Ga": 10.8, "Ge": 11.4}}, "structure": {"cell": {"a": 5.309, "b": 10.158, "c": 4.088}, "sites": [["Rh", "2a", 0, 0, 0], ["Rh", "4g", 0.1394, 0.2727, 0], ["Rh", "4h", 0.1648, 0.6081, 0.5], ["Ga", "4h", 0.1308, 0.8584, 0.5], ["Ge", "2c", 0, 0.5, 0]], "relaxed_in": "r²SCAN", "starting_structure": "a calculated one from the Alexandria database"}, "ground_state": {"method": "r²SCAN", "program": "our DFT code", "energy_above_hull_meV_per_atom": 0, "magnetic_order": "none"}, "run_times": {"this_property": ["Our DFT code, r²SCAN single point with Bader charges (16 atoms, 400 k-points): 14 s on 16 vCPUs (AMD EPYC)."]}}